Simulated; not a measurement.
{"property": "adsorption energy", "adsorbate": "SiHCl3", "adsorbate_name": "trichlorosilane", "adsorbate_formula": "HCl3Si", "surface": "bare TiN(100)", "series": ["Adsorption of the chlorosilanes on bare TiN(100), changing the number of Cl", "Adsorption of SiHCl3 on the metals, nitrides and oxides that meet in selective deposition, changing the surface"], "definition": "The energy of the slab with one adsorbate, less those of the relaxed clean slab and the free adsorbate, so that a negative one means binding. It has no zero-point, thermal or spin–orbit term.", "method": "Plane-wave PAW DFT, with a dipole correction and Gaussian smearing of 0.2 eV, extrapolated to none. r²SCAN+rVV10 relaxed the slabs at a cutoff of 570 eV with a shifted 2×2 mesh, and their energies are single points with a Γ-centred 3×3 mesh. rev-vdW-DF2 and vdW-DF2 each relaxed the lowest structure and its references again, with no search of its own (so a looser form may be lower in it) and with the slab scaled to its own lattice, at 510 eV (570 for vdW-DF2). The free adsorbate is in a box, at Γ with 0.01 eV of smearing. The DFT code's cutoffs are the middle of a smooth edge, and its single points have its search for lower electronic states. The slab's runs have no spin.", "slab": "The slab was cut from the bulk crystal, with 4 atomic layers. The lowest 2 are held at the bulk's places. Its cell has 52 Ti and 52 N, and one adsorbate on one side, which is 0.86 per nm².", "search": "The learned potential PET-MAD with D3 and another learned potential proposed poses from 208 starts and 48 further moves. DFT took a few steps in 10 trials, and went on to relax 5. The search was for the whole molecule, and didn't look for its reactions, whose products may lie much lower. Starts were put in contact, so a barrier may lie between the gas and a structure here.", "known_errors": "Against 5 measured energies of small molecules on RuO₂, IrO₂ and TiN, r²SCAN+rVV10 failed our check. It missed them by 0.47 eV on average (41% of their mean), mostly binding too strongly. The other methods' errors in the energies were 31% in rev-vdW-DF2, 17% in vdW-DF2 and 36% in RPBE. None of those adsorbates had Cl or Si. Against the RPA on its own structures, on Cu, Ru, Mo and TiN, r²SCAN+rVV10 bound molecules more strongly by 0.42 eV on average (44%, in 38 cases), and atoms and radicals by 0.45 eV (12%, in 17). rev-vdW-DF2 did so by 21% and 13%. In 70 random cases, two searches that were at least as thorough as this one differed by over 0.05 eV in five (by up to 1.2 eV, or about 50%), and in a sixth only one of them found a minimum with the molecule whole. So a lower structure is missed in a few per cent or more. In 25 cases, 1.3 to 2 times the area moved the energy by 0.02 eV on average (1%), and 0.19 at most. On ten metallic faces two more held layers moved CO's and O's energies by 0.06 eV on average (2%), and by 0.13 at most. ", "adsorption_energy_eV": {"r²SCAN+rVV10": -1.97, "rev-vdW-DF2": -1.68, "vdW-DF2": -1.33}, "agreement": "The 3 functionals agree on the sign. They span 0.64 eV, or 32% of r²SCAN+rVV10's value.", "lower_product_from_another_start": {"about": "So in r²SCAN+rVV10 the whole adsorbate is at best metastable. The barrier to this wasn't calculated and may be high, and other products may lie lower.", "binding": "It is split into Cl2HSi (bonded to the surface's Ti) and Cl (bonded to the surface's Ti). Within the adsorbate 1 Si–Cl bond opened.", "energy_from_the_same_zero_eV": {"r²SCAN+rVV10": -2.5, "rev-vdW-DF2": -2.17, "vdW-DF2": -2.25}}, "log10_of_the_desorption_rate_per_s": {"about": "Only an estimate, which takes the binding energy for the barrier. Its prefactor of 1e16 per second is assumed, and could be off by two or three powers of ten. Each 0.1 eV of error in the energy is about another, and r²SCAN+rVV10 mostly binds too strongly, so the true rate is probably higher, and may lie outside the range. A reaction may come first.", "150 °C": {"r²SCAN+rVV10": -7, "range_over_the_functionals": [-7, 0]}, "300 °C": {"r²SCAN+rVV10": -1, "range_over_the_functionals": [-1, 4]}}, "in_r²SCAN+rVV10": {"geometry": {"about": "A bond here is a distance within 0.4 Å of the sum of two covalent radii, or 0.3 Å with H.", "binding": "Its Si is bonded to 1 N of the surface; 3 of its Cl are each bonded to 1 Ti of the surface; its H is bonded to 1 Ti of the surface.", "bonds_to_the_surface": {"adsorbate Si (which had bonds to 3 Cl and 1 H) to surface N (which had bonds to 5 Ti)": {"ang": [1.72], "bond_index_ICOBI": [0.86]}, "adsorbate Cl (which had bonds to 1 Si) to surface Ti (which had 5 N among its neighbours)": {"ang": [2.58, 2.67, 2.67], "bond_index_ICOBI": [0.29, 0.23, 0.23]}, "adsorbate H (which had bonds to 1 Si) to surface Ti (which had 5 N among its neighbours)": {"ang": [2.16], "bond_index_ICOBI": [0.11]}}, "height_of_its_lowest_Si_over_the_outermost_N_and_Ti_ang": 1.95, "its_most_changed_bonds_free_and_adsorbed_ang": {"Si–Cl": [[2.03, 2.267], [2.03, 2.191], [2.03, 2.191]], "Si–H": [[1.466, 1.539]]}, "largest_move_in_the_slab_but_for_H_ang": {"N": 0.17}, "shortest_distance_to_its_periodic_images_ang": 6.73}, "parts_of_the_energy_eV": {"straining_the_slab": 0.64, "straining_the_adsorbate": 3.48, "joining_the_two_in_those_shapes": -6.09}, "rVV10's_term_within_the_whole_eV": -0.54, "bader_charges_e": {"net_on_the_adsorbate's_atoms": -0.06, "at_its_closest_bonds_before_and_after": {"adsorbate Si (which had bonds to 3 Cl and 1 H)": [2.97, 2.91], "surface N (which had bonds to 5 Ti)": [-1.78, -2.12], "adsorbate Cl (which had bonds to 1 Si)": [-0.77, -0.75], "adsorbate H (which had bonds to 1 Si)": [-0.66, -0.7]}}, "dipole_of_the_free_adsorbate_debye": 0.76, "work_function_clean_and_covered_eV": [2.78, 3.54], "d_band_centre_of_the_clean_site_from_the_fermi_level_eV": {"Ti": 0.83}, "vibrations": {"about": "Harmonic and unscaled. The slab is fixed but for atoms bonded to the adsorbate (unless 6.5 or more times as heavy as their partner), so some modes are partly the slab's. The zero-point change is with all of it fixed. The adsorbed list has only modes with over 12% of their kinetic energy on the adsorbate, so it may lack the Si–N stretching against the surface, in which mostly the slab's lighter atom moves. Modes against the surface are rough, and those under 100 cm⁻¹ aren't listed.", "free_per_cm": [2303, 805, 803, 595, 593, 489, 250, 173, 173], "adsorbed_per_cm": [1858, 977, 949, 828, 474, 433, 393, 353, 316, 259, 242, 234, 215, 163, 160, 104], "change_of_zero_point_energy_on_adsorption_eV": 0.02}, "other_relaxed_structures": [{"binding": "3 of its Cl are each bonded to 1 Ti of the surface; its Si is bonded to 1 Ti of the surface.", "closest_bonds": ["adsorbate Cl (which had bonds to 1 Si) to surface Ti (which had 5 N among its neighbours), 2.53 Å", "adsorbate Cl (which had bonds to 1 Si) to surface Ti (which had 5 N among its neighbours), 2.53 Å"], "energy_from_the_same_zero_eV": -1.79}], "structure": {"about": "In Å, from the slab's nearest atom, with z along the outward normal.", "cell_ang": [[10.77, 0.0, 0.0], [0.0, 10.77, 0.0], [0.0, 0.0, 27.0]], "adsorbate": ["Si 0.19 0.04 1.71", "H 1.69 0.33 1.82", "Cl -0.17 2.09 2.39", "Cl 0.64 -2.00 2.39", "Cl -1.95 -0.39 2.32"], "nearest_atoms_of_the_slab": ["N 0.00 0.00 0.00", "Ti 2.21 0.43 -0.28", "Ti -2.18 -0.42 -0.25", "Ti 0.45 -2.20 -0.26", "Ti -0.40 2.20 -0.26", "N 2.52 -1.66 -0.21", "N 1.70 2.50 -0.21", "N 4.18 0.84 -0.16", "N -2.48 1.68 -0.21", "N -1.64 -2.50 -0.21", "N -4.14 -0.83 -0.17", "N 0.86 -4.16 -0.18", "N -0.81 4.17 -0.18"]}}, "as_the_other_functionals_relaxed_it": {"rev-vdW-DF2": {"lattice_longer_by_percent": 0.1, "bond_from_its_Si_to_N_ang": 1.73}, "vdW-DF2": {"lattice_longer_by_percent": 2.5, "binding": "Its Si is bonded to 1 N of the surface; 3 of its Cl are each bonded to 1 Ti of the surface. Within the slab 1 Ti–N bond opened.", "bond_from_its_Si_to_N_ang": 1.72}}, "orbital_levels_from_the_vacuum_eV": {"about": "An empty level within 1.2 eV of the vacuum is left out.", "r²SCAN+rVV10": {"free_adsorbate": {"highest_filled": -8.33}}}, "runs_below": "They are those on the slab with its adsorbate, and any that ran out of memory. The references' had like inputs, and are left out with their warnings. The first steps were stopped after six on purpose, which the DFT code can call a failure.", "run_times": ["relaxations with a learned potential, and not DFT (109 atoms): 14 s on one shared H100.", "search for poses with the learned potential PET-MAD-S 1.6.0 and D3 (109 atoms): 841 s on 16 vCPUs (AMD EPYC).", "r²SCAN+rVV10 first steps from several poses in the DFT code, 4 runs (109 atoms): 243 to 1,237 s each on 8 vCPUs (AMD EPYC).", "r²SCAN+rVV10 relaxation, 3 runs (109 atoms): 269 to 442 s each on 8 vCPUs (AMD EPYC).", "r²SCAN+rVV10 forces at displaced structures, for vibrations, in the DFT code (109 atoms): 7,057 s on 8 vCPUs (Intel Xeon).", "r²SCAN+rVV10 single point, 3 runs (109 atoms): 263 to 378 s each on 16 vCPUs (AMD EPYC, Intel Xeon).", "run in the DFT code that needed more memory: 362 s on 8 vCPUs (AMD EPYC).", "rev-vdW-DF2 relaxation, 2 runs (109 atoms): 187 to 272 s each on 8 vCPUs (Intel Xeon).", "rev-vdW-DF2 single point, 2 runs (109 atoms): 87 to 98 s each on 16 vCPUs (Intel Xeon).", "vdW-DF2 relaxation, 2 runs (109 atoms): 325 to 1,282 s each on 8 vCPUs (AMD EPYC, Intel Xeon).", "vdW-DF2 single point, 2 runs (109 atoms): 70 to 333 s each on 16 vCPUs (AMD EPYC, Intel Xeon)."]}